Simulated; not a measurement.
{"formula": "Y6Ge2TeS3", "space_group": "C2/m", "property": "band gap", "method": {"name": "HSE06, without phonons or spin–orbit coupling, but for the values that name the coupling", "program": "dft", "known_error": "In our tests HSE06 closed several narrow gaps, of up to 0.3 eV, and an optical one of 0.75 eV. A zero can also be false where the real crystal has a lower symmetry."}, "notes": ["The calculation keeps the crystal's symmetry, so it could miss a gap that needs orbitals or charges to order, or atoms to pair."], "structure": {"cell": {"a": 17.722, "b": 4.083, "c": 8.196, "beta": 102.44}, "sites": [["Y", "4i", 0.1681, 0, 0.5817], ["Y", "4i", 0.1747, 0, 0.0975], ["Y", "4i", 0.4964, 0, 0.7236], ["Ge", "4i", 0.3335, 0, 0.6661], ["Te", "2a", 0, 0, 0], ["S", "2c", 0, 0, 0.5], ["S", "4i", 0.3362, 0, 0.1644]], "relaxed_in": "r²SCAN", "starting_structure": "a calculated one from the Alexandria database"}, "values": {"band_gap_eV": 0.0, "band_gap_with_spin_orbit_eV": 0.0}, "ground_state": {"method": "r²SCAN", "program": "dft", "energy_above_hull_meV_per_atom": 52, "band_gap_eV": 0.0, "band_gap_with_spin_orbit_eV": 0.0, "magnetic_order": "none"}, "notes_on_the_results": {"notes": ["When HSE06 is made self-consistent with spin–orbit coupling, there is still no gap."]}, "run_times": {"this_property": ["HSE06 single point with band energies (12 atoms, 64 k-points, bands at 9 k-points): 34 s on 16 vCPUs (AMD EPYC).", "r²SCAN+SOC single point with band energies (12 atoms, 96 k-points, with a search for the band edges over many further k-points): 60 s on 16 vCPUs (AMD EPYC).", "HSE06+SOC single point with band energies (12 atoms, 64 k-points, bands at 3 k-points): 3.1 min on 32 vCPUs (AMD EPYC).", "Together these used 2.1 vCPU-hours."]}}